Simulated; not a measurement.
{"material": "Cu₃Au(111) on Mo₂C(110) (ζ-Fe₂N structure)", "family": "metal films on conducting carbides and nitrides", "design": {"metal": "Cu3Au(111)", "substrate": "Mo2C(110)"}, "interface": "Cu₃Au(111) on Mo₂C(110) (ζ-Fe₂N structure)", "metal_structure": "L1₂", "model": "A clean film on a clean face, at 0 K. It is strained to a common cell with at least six of its atoms to a layer, and never to a smaller one or a multiple of that, even where the two lattices match, so it usually meets the face at many different sites. The work of adhesion is the work to part them, or twice the metal's surface energy if that is less. The contact angle follows from it by the Young–Dupré equation.", "method": "r²SCAN+rVV10 with PAW at 450 eV, in the DFT code. The learned potential PET-MAD searched for the face's reconstruction and the film's placing, and DFT relaxed the lowest that it found, with the ceramic's lower half held and the film's outer layers rigid. There is no dipole correction. Each material's crystal and surface energy, and an insulator's band edges, were calculated once beforehand, and aren't among this design's timed runs.", "check_against_measurements": {"summary": "The work of adhesion was compared with published wetting, mostly read at second hand (Samsonov 1980, Xiao 1996, Nicholas 1998, Frage 2002, and others). Nearly all is of liquid drops, whose works were divided by 0.78, the median ratio of the liquids' measured tensions to the calculated surface energies. Only six pairs on these crystals were scored, too few for a verdict. Changes between Ag, Cu, Co and Ni on TiN were 0.89 J/m² off, against 1.68 for predicting none. The one change of substrate was 2.7 J/m² off, against a single doubtful angle for Co on ZrN, so the least change is supported only for a change of metal. On TiN and TiC, Ag, Cu, Co and Sn came out 0.5 to 1.2 J/m² too high. Pairs that reacted in the laboratory or were disputed were left out, though some are allowed here, such as Co on TiC. The angle was not scored, and the height is unchecked. Those six are all on the rock salt structure. Two that were found later, Cu on Mo₂C and Ag on Ti₂SnC, were missed by 0.1 and 0.2 J/m². The second was calculated to wet fully, so its value is just twice silver's surface energy. The other structures are unchecked, as are films of Sb, Bi and compounds.", "properties": {"work of adhesion": {"bar": "missed, with an error in a change of 1.30 J/m² where at most 0.45 was allowed, on 4 independent changes where 8 were needed", "least_change_taken_as_resolved": "1.5 J/m²"}}}, "warnings": ["The film is perfectly ordered, and none of its elements is let gather at a face. Its contact angle is only formal."], "caution": "Some of these results are doubtful; see the notes after them.", "work_of_adhesion_J_per_m2": 3.26, "work_to_part_J_per_m2": 3.27, "work_to_part_before_sides_relax_J_per_m2": 4.33, "work_to_part_by_PET_MAD_J_per_m2": 2.6, "given_back_as_sides_relax_J_per_m2": {"film": 0.75, "ceramic": 0.32}, "contact_angle_degrees": 0, "metal_surface_energy_J_per_m2": 1.63, "ceramic_surface_energy_mean_of_both_faces_J_per_m2": 3.33, "first_layer_above_highest_ceramic_atom_angstrom": 1.77, "first_layer_to_nearest_ceramic_atom": {"Au–Mo": {"least_angstrom": 2.61, "mean_angstrom": 2.83, "film_atoms": 5, "film_atoms_near_the_least": 4, "near_means_within_angstrom": 0.35}, "Au–C": {"least_angstrom": 2.81, "mean_angstrom": 3.28, "film_atoms": 5, "film_atoms_near_the_least": 2, "near_means_within_angstrom": 0.35}, "Cu–Mo": {"least_angstrom": 2.43, "mean_angstrom": 2.62, "film_atoms": 15, "film_atoms_near_the_least": 13, "near_means_within_angstrom": 0.35}, "Cu–C": {"least_angstrom": 2.0, "mean_angstrom": 3.08, "film_atoms": 15, "film_atoms_near_the_least": 4, "near_means_within_angstrom": 0.35}}, "in_the_top_angstrom_of_a_cell_of_the_bare_face": "4 Mo and 2 C", "area_angstrom2": 119.5, "film_principal_strains": [0.0595, -0.0567], "angle_as_laid_between_film_shortest_in_plane_bond_and_face_shortest_repeat_degrees": 0.0, "k_mesh": [5, 1, 1], "crystals": ["Mo₂C is indexed in Pbcn, with a = 4.718 Å, b = 6.040 Å, c = 5.197 Å, as DFT relaxed it. It started from the Materials Project's entry mp-1552, which PET-MAD relaxed first.", "Cu₃Au is indexed in Pm-3m, with a = 3.716 Å, as DFT relaxed it. It started from the Crystallography Open Database's entry 9013496, which PET-MAD relaxed first."], "structure_relaxed_by_PET_MAD": {"cell_angstrom": [[0.0, 5.197, 0.0], [-22.993, 0.0, 0.0], [0.0, 0.0, 29.423]], "elements": ["Mo", "Mo", "Mo", "Mo", "Mo", "Mo", "Mo", "Mo", "Mo", "Mo", "Mo", "Mo", "C", "C", "C", "C", "C", "C", "C", "C", "C", "C", "C", "C", "Mo", "Mo", "Mo", "Mo", "Mo", "Mo", "Mo", "Mo", "Mo", "Mo", "Mo", "Mo", "Mo", "Mo", "Mo", "Mo", "Mo", "Mo", "Mo", "Mo", "Mo", "Mo", "Mo", "Mo", "C", "C", "C", "C", "C", "C", "C", "C", "C", "C", "C", "C", "Mo", "Mo", "Mo", "Mo", "Mo", "Mo", "Mo", "Mo", "Mo", "Mo", "Mo", "Mo", "Mo", "Mo", "Mo", "Mo", "Mo", "Mo", "Mo", "Mo", "Mo", "Mo", "Mo", "Mo", "C", "C", "C", "C", "C", "C", "C", "C", "C", "C", "C", "C", "Mo", "Mo", "Mo", "Mo", "Mo", "Mo", "Mo", "Mo", "Mo", "Mo", "Mo", "Mo", "Cu", "Cu", "Cu", "Cu", "Cu", "Cu", "Cu", "Cu", "Cu", "Cu", "Cu", "Cu", "Cu", "Cu", "Cu", "Au", "Au", "Au", "Au", "Au", "Cu", "Cu", "Cu", "Cu", "Cu", "Cu", "Cu", "Cu", "Cu", "Cu", "Cu", "Cu", "Cu", "Cu", "Cu", "Au", "Au", "Au", "Au", "Au", "Cu", "Cu", "Cu", "Cu", "Cu", "Cu", "Cu", "Cu", "Cu", "Cu", "Cu", "Cu", "Cu", "Cu", "Cu", "Au", "Au", "Au", "Au", "Au", "Cu", "Cu", "Cu", "Cu", "Cu", "Cu", "Cu", "Cu", "Cu", "Cu", "Cu", "Cu", "Cu", "Cu", "Cu", "Au", "Au", "Au", "Au", "Au"], "positions_angstrom": [[-3.366, 2.209, 5.5], [-11.03, 2.209, 5.5], [-18.694, 2.209, 5.5], [-7.199, 0.388, 5.5], [-14.864, 0.388, 5.5], [-22.528, 0.388, 5.5], [-0.824, 3.112, 6.356], [-8.489, 3.112, 6.356], [-16.153, 3.112, 6.356], [-4.656, 4.683, 6.356], [-12.32, 4.683, 6.356], [-19.985, 4.683, 6.356], [-2.696, 4.009, 5.951], [-10.36, 4.009, 5.951], [-18.025, 4.009, 5.951], [-6.528, 3.788, 5.952], [-14.193, 3.788, 5.952], [-21.857, 3.788, 5.952], [-0.053, 1.306, 7.166], [-7.717, 1.306, 7.166], [-15.382, 1.306, 7.166], [-3.885, 1.293, 7.166], [-11.549, 1.293, 7.166], [-19.214, 1.293, 7.166], [-1.97, 0.374, 7.127], [-9.634, 0.374, 7.127], [-17.299, 0.374, 7.127], [-5.802, 2.224, 7.127], [-13.467, 2.224, 7.127], [-21.131, 2.224, 7.127], [-6.932, 4.766, 8.102], [-14.597, 4.766, 8.102], [-22.261, 4.766, 8.102], [-3.101, 3.03, 8.102], [-10.766, 3.03, 8.102], [-18.43, 3.03, 8.102], [-0.57, 2.206, 8.992], [-8.235, 2.206, 8.992], [-15.899, 2.206, 8.992], [-4.404, 0.393, 8.992], [-12.068, 0.393, 8.992], [-19.732, 0.393, 8.992], [-5.556, 3.013, 9.909], [-13.221, 3.013, 9.909], [-20.885, 3.013, 9.909], [-1.724, 4.783, 9.909], [-9.388, 4.783, 9.909], [-17.053, 4.783, 9.909], [-7.485, 3.898, 9.95], [-15.149, 3.898, 9.95], [-22.814, 3.898, 9.95], [-3.652, 3.898, 9.95], [-11.317, 3.898, 9.95], [-18.981, 3.898, 9.95], [-4.816, 1.307, 10.863], [-12.472, 1.292, 10.852], [-20.154, 1.298, 10.87], [-0.986, 1.304, 10.861], [-8.648, 1.304, 10.86], [-16.31, 1.291, 10.84], [-6.739, 0.409, 10.908], [-14.393, 0.398, 10.896], [-22.076, 0.402, 10.908], [-2.907, 2.202, 10.913], [-10.57, 2.203, 10.914], [-18.242, 2.18, 10.884], [-4.054, 4.82, 11.817], [-11.721, 4.796, 11.825], [-19.399, 4.79, 11.811], [-0.235, 3.002, 11.829], [-7.897, 3.003, 11.818], [-15.542, 2.967, 11.788], [-5.315, 2.222, 12.721], [-12.94, 2.158, 12.717], [-20.678, 2.154, 12.744], [-1.485, 0.456, 12.732], [-9.169, 0.418, 12.707], [-16.804, 0.367, 12.679], [-6.466, 4.888, 13.64], [-14.131, 4.749, 13.639], [-21.787, 4.797, 13.68], [-2.649, 3.038, 13.694], [-10.281, 2.977, 13.687], [-17.975, 2.917, 13.656], [-4.56, 3.956, 13.694], [-12.174, 3.927, 13.689], [-19.883, 3.89, 13.653], [-0.704, 3.867, 13.662], [-8.375, 3.898, 13.662], [-16.046, 3.844, 13.624], [-1.928, 1.44, 14.734], [-9.57, 1.358, 14.658], [-17.196, 1.26, 14.613], [-5.74, 1.289, 14.698], [-13.405, 1.171, 14.662], [-21.066, 1.215, 14.746], [-22.928, 2.138, 14.674], [-7.619, 2.173, 14.616], [-15.256, 2.086, 14.468], [-3.81, 0.526, 14.569], [-11.436, 0.455, 14.687], [-19.115, 0.408, 14.591], [-1.158, 4.899, 15.362], [-8.712, 4.919, 15.402], [-16.607, 4.699, 15.397], [-5.117, 3.03, 15.442], [-12.71, 2.918, 15.38], [-20.152, 2.884, 15.43], [-25.879, 4.625, 17.291], [-21.354, 7.5, 17.674], [-39.405, 5.431, 17.748], [-35.175, 9.327, 17.507], [-30.662, 6.489, 17.394], [-27.655, 8.168, 17.854], [-23.484, 6.201, 17.574], [-41.606, 3.909, 17.378], [-37.063, 5.535, 16.343], [-32.979, 5.437, 17.579], [-25.627, 7.351, 16.513], [-21.447, 5.23, 16.388], [-40.156, 7.441, 16.331], [-35.161, 6.737, 17.583], [-30.232, 3.825, 17.251], [-28.196, 5.606, 17.28], [-23.456, 8.763, 17.505], [-42.097, 6.359, 17.475], [-37.85, 3.144, 17.227], [-32.831, 8.05, 17.075], [-27.407, 6.784, 19.743], [-22.699, 4.84, 19.64], [-41.111, 7.831, 19.552], [-36.858, 5.449, 18.801], [-31.982, 3.948, 19.452], [-29.706, 5.319, 19.51], [-25.243, 8.349, 19.38], [-20.407, 6.409, 19.712], [-38.768, 4.201, 19.709], [-34.085, 7.734, 19.572], [-27.408, 4.374, 19.736], [-22.816, 7.473, 19.735], [-41.098, 5.276, 19.643], [-36.482, 8.265, 19.53], [-31.963, 6.524, 19.627], [-29.688, 7.915, 19.567], [-25.072, 5.78, 19.574], [-20.368, 3.828, 19.522], [-38.758, 6.868, 19.679], [-34.407, 5.133, 19.704], [-28.821, 4.016, 21.777], [-24.222, 7.134, 21.777], [-42.617, 5.055, 21.777], [-38.018, 8.174, 21.777], [-33.419, 6.095, 21.777], [-26.521, 5.575, 21.777], [-21.923, 8.694, 21.777], [-40.317, 6.614, 21.777], [-35.719, 4.536, 21.777], [-31.12, 7.654, 21.777], [-28.821, 6.614, 21.777], [-24.222, 4.536, 21.777], [-42.617, 7.654, 21.777], [-38.018, 5.575, 21.777], [-33.419, 8.694, 21.777], [-26.521, 8.174, 21.777], [-21.923, 6.095, 21.777], [-40.317, 4.016, 21.777], [-35.719, 7.134, 21.777], [-31.12, 5.055, 21.777], [-25.755, 4.362, 23.923], [-21.156, 7.481, 23.923], [-39.551, 5.402, 23.923], [-34.952, 8.52, 23.923], [-30.354, 6.441, 23.923], [-28.054, 8.001, 23.923], [-23.456, 5.922, 23.923], [-41.85, 3.842, 23.923], [-37.252, 6.961, 23.923], [-32.653, 4.882, 23.923], [-25.755, 6.961, 23.923], [-21.156, 4.882, 23.923], [-39.551, 8.001, 23.923], [-34.952, 5.922, 23.923], [-30.354, 3.842, 23.923], [-28.054, 5.402, 23.923], [-23.456, 8.52, 23.923], [-41.85, 6.441, 23.923], [-37.252, 4.362, 23.923], [-32.653, 7.481, 23.923]]}, "structure_relaxed_by_DFT": {"cell_angstrom": [[0.0, 5.197, 0.0], [-22.993, 0.0, 0.0], [0.0, 0.0, 29.423]], "elements": ["Mo", "Mo", "Mo", "Mo", "Mo", "Mo", "Mo", "Mo", "Mo", "Mo", "Mo", "Mo", "C", "C", "C", "C", "C", "C", "C", "C", "C", "C", "C", "C", "Mo", "Mo", "Mo", "Mo", "Mo", "Mo", "Mo", "Mo", "Mo", "Mo", "Mo", "Mo", "Mo", "Mo", "Mo", "Mo", "Mo", "Mo", "Mo", "Mo", "Mo", "Mo", "Mo", "Mo", "C", "C", "C", "C", "C", "C", "C", "C", "C", "C", "C", "C", "Mo", "Mo", "Mo", "Mo", "Mo", "Mo", "Mo", "Mo", "Mo", "Mo", "Mo", "Mo", "Mo", "Mo", "Mo", "Mo", "Mo", "Mo", "Mo", "Mo", "Mo", "Mo", "Mo", "Mo", "C", "C", "C", "C", "C", "C", "C", "C", "C", "C", "C", "C", "Mo", "Mo", "Mo", "Mo", "Mo", "Mo", "Mo", "Mo", "Mo", "Mo", "Mo", "Mo", "Cu", "Cu", "Cu", "Cu", "Cu", "Cu", "Cu", "Cu", "Cu", "Cu", "Cu", "Cu", "Cu", "Cu", "Cu", "Au", "Au", "Au", "Au", "Au", "Cu", "Cu", "Cu", "Cu", "Cu", "Cu", "Cu", "Cu", "Cu", "Cu", "Cu", "Cu", "Cu", "Cu", "Cu", "Au", "Au", "Au", "Au", "Au", "Cu", "Cu", "Cu", "Cu", "Cu", "Cu", "Cu", "Cu", "Cu", "Cu", "Cu", "Cu", "Cu", "Cu", "Cu", "Au", "Au", "Au", "Au", "Au", "Cu", "Cu", "Cu", "Cu", "Cu", "Cu", "Cu", "Cu", "Cu", "Cu", "Cu", "Cu", "Cu", "Cu", "Cu", "Au", "Au", "Au", "Au", "Au"], "positions_angstrom": [[-3.366, 2.209, 5.5], [-11.03, 2.209, 5.5], [-18.694, 2.209, 5.5], [-7.199, 0.388, 5.5], [-14.864, 0.388, 5.5], [-22.528, 0.388, 5.5], [-0.824, 3.112, 6.356], [-8.489, 3.112, 6.356], [-16.153, 3.112, 6.356], [-4.656, 4.683, 6.356], [-12.32, 4.683, 6.356], [-19.985, 4.683, 6.356], [-2.696, 4.009, 5.951], [-10.36, 4.009, 5.951], [-18.025, 4.009, 5.951], [-6.528, 3.788, 5.952], [-14.193, 3.788, 5.952], [-21.857, 3.788, 5.952], [-0.053, 1.306, 7.166], [-7.717, 1.306, 7.166], [-15.382, 1.306, 7.166], [-3.885, 1.293, 7.166], [-11.549, 1.293, 7.166], [-19.214, 1.293, 7.166], [-1.97, 0.374, 7.127], [-9.634, 0.374, 7.127], [-17.299, 0.374, 7.127], [-5.802, 2.224, 7.127], [-13.467, 2.224, 7.127], [-21.131, 2.224, 7.127], [-6.932, 4.766, 8.102], [-14.597, 4.766, 8.102], [-22.261, 4.766, 8.102], [-3.101, 3.03, 8.102], [-10.766, 3.03, 8.102], [-18.43, 3.03, 8.102], [-0.57, 2.206, 8.992], [-8.235, 2.206, 8.992], [-15.899, 2.206, 8.992], [-4.404, 0.393, 8.992], [-12.068, 0.393, 8.992], [-19.732, 0.393, 8.992], [-5.556, 3.013, 9.909], [-13.221, 3.013, 9.909], [-20.885, 3.013, 9.909], [-1.724, 4.783, 9.909], [-9.388, 4.783, 9.909], [-17.053, 4.783, 9.909], [-7.485, 3.898, 9.95], [-15.149, 3.898, 9.95], [-22.814, 3.898, 9.95], [-3.652, 3.898, 9.95], [-11.317, 3.898, 9.95], [-18.981, 3.898, 9.95], [-4.809, 1.301, 10.871], [-12.465, 1.283, 10.867], [-20.144, 1.292, 10.882], [-0.976, 1.314, 10.872], [-8.642, 1.309, 10.876], [-16.302, 1.296, 10.848], [-6.743, 0.425, 10.891], [-14.399, 0.411, 10.878], [-22.077, 0.426, 10.882], [-2.911, 2.187, 10.887], [-10.573, 2.179, 10.886], [-18.245, 2.169, 10.874], [-4.059, 4.803, 11.815], [-11.721, 4.776, 11.822], [-19.394, 4.778, 11.809], [-0.229, 3.018, 11.823], [-7.893, 3.016, 11.813], [-15.54, 2.976, 11.79], [-5.349, 2.241, 12.702], [-12.982, 2.186, 12.694], [-20.691, 2.188, 12.726], [-1.524, 0.426, 12.701], [-9.19, 0.389, 12.702], [-16.838, 0.353, 12.668], [-6.516, 4.895, 13.605], [-14.17, 4.767, 13.621], [-21.83, 4.825, 13.653], [-2.694, 3.021, 13.64], [-10.331, 2.964, 13.654], [-18.016, 2.92, 13.609], [-4.614, 3.966, 13.677], [-12.217, 3.938, 13.697], [-19.927, 3.915, 13.655], [-0.747, 3.862, 13.667], [-8.411, 3.872, 13.668], [-16.092, 3.836, 13.61], [-1.975, 1.38, 14.641], [-9.62, 1.313, 14.602], [-17.258, 1.237, 14.566], [-5.79, 1.333, 14.632], [-13.45, 1.228, 14.613], [-21.117, 1.288, 14.68], [-23.009, 2.154, 14.696], [-7.69, 2.174, 14.658], [-15.32, 2.099, 14.486], [-3.872, 0.504, 14.582], [-11.512, 0.452, 14.711], [-19.185, 0.422, 14.605], [-1.183, 4.884, 15.353], [-8.763, 4.893, 15.398], [-16.586, 4.712, 15.379], [-5.09, 3.028, 15.428], [-12.729, 2.933, 15.383], [-20.188, 2.929, 15.427], [-25.928, 4.621, 17.254], [-21.402, 7.497, 17.633], [-39.334, 5.514, 17.676], [-35.193, 9.301, 17.492], [-30.709, 6.409, 17.357], [-27.623, 8.097, 17.811], [-23.508, 6.206, 17.519], [-41.54, 3.971, 17.32], [-37.035, 5.485, 16.305], [-33.02, 5.381, 17.53], [-25.59, 7.399, 16.419], [-21.467, 5.224, 16.366], [-40.225, 7.467, 16.278], [-35.134, 6.706, 17.514], [-30.178, 3.698, 17.117], [-28.254, 5.568, 17.218], [-23.502, 8.77, 17.501], [-42.142, 6.391, 17.438], [-37.896, 3.12, 17.23], [-32.832, 7.992, 17.006], [-27.416, 6.747, 19.688], [-22.692, 4.862, 19.568], [-41.124, 7.855, 19.496], [-36.834, 5.507, 18.807], [-31.981, 3.911, 19.399], [-29.723, 5.284, 19.443], [-25.269, 8.326, 19.356], [-20.424, 6.414, 19.651], [-38.784, 4.237, 19.628], [-34.109, 7.692, 19.521], [-27.428, 4.353, 19.652], [-22.836, 7.477, 19.68], [-41.09, 5.301, 19.565], [-36.495, 8.306, 19.482], [-31.98, 6.501, 19.558], [-29.69, 7.884, 19.494], [-25.082, 5.759, 19.512], [-20.377, 3.836, 19.438], [-38.773, 6.904, 19.634], [-34.39, 5.094, 19.652], [-28.826, 4.022, 21.693], [-24.227, 7.14, 21.693], [-42.622, 5.061, 21.693], [-38.023, 8.18, 21.693], [-33.425, 6.101, 21.693], [-26.527, 5.581, 21.693], [-21.928, 8.7, 21.693], [-40.323, 6.62, 21.693], [-35.724, 4.542, 21.693], [-31.125, 7.66, 21.693], [-28.826, 6.62, 21.693], [-24.227, 4.542, 21.693], [-42.622, 7.66, 21.693], [-38.023, 5.581, 21.693], [-33.425, 8.7, 21.693], [-26.527, 8.18, 21.693], [-21.928, 6.101, 21.693], [-40.323, 4.022, 21.693], [-35.724, 7.14, 21.693], [-31.125, 5.061, 21.693], [-25.76, 4.368, 23.838], [-21.162, 7.487, 23.838], [-39.556, 5.408, 23.838], [-34.958, 8.526, 23.838], [-30.359, 6.447, 23.838], [-28.06, 8.007, 23.838], [-23.461, 5.928, 23.838], [-41.856, 3.848, 23.838], [-37.257, 6.967, 23.838], [-32.658, 4.888, 23.838], [-25.76, 6.967, 23.838], [-21.162, 4.888, 23.838], [-39.556, 8.007, 23.838], [-34.958, 5.928, 23.838], [-30.359, 3.848, 23.838], [-28.06, 5.408, 23.838], [-23.461, 8.526, 23.838], [-41.856, 6.447, 23.838], [-37.257, 4.368, 23.838], [-32.658, 7.487, 23.838]]}, "work_of_adhesion_is_capped": "The calculated work to part is larger than the metal's own work of cohesion, so the work of adhesion is the latter. The work to part is the interface's, and a margin of under about 0.1 J/m² doesn't settle which would break first.", "notes_on_the_results": {"warnings": ["The first layer's atoms have moved sideways against one another by 0.6 Å in rms, so that layer has turned or rearranged under the rest of the film, and the results are for that structure. In PET-MAD this placing takes 2.60 J/m² to part, against a median of 2.57 for all 16.", "The first layer has been pulled out of shape. For 2 of its 15 Cu, the nearest atom of the film's other layers is 3.36 to 3.45 Å away, against 2.58 Å as it was laid. Parting the film just behind that layer wasn't calculated.", "Relaxed from where they part, the two sides would give 3.32 J/m². The work to part is less, since a side lies lower when it's relaxed as it was first made."]}, "run_times": ["search of a film's placings with PET-MAD (188 atoms): 452 s on 16 vCPUs (AMD EPYC).", "r²SCAN+rVV10 relaxation of a slab, 5 runs (80 to 188 atoms): 61 to 3,205 s each on 16 vCPUs (AMD EPYC, Intel Xeon)."]}